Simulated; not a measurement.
{"formula": "YAl2N3", "space_group": "Cmc2_1", "property": "lattice thermal conductivity", "of": {"temperature_K": 600}, "method": {"name": "the phonons' Boltzmann equation with three-phonon, four-phonon and isotope scattering, and wave-like tunnelling between branches, on forces from r²SCAN", "program": "The DFT code, phono3py 4.13 and FourPhonon 1.3, with our own scripts for the force constants", "known_error": "In our test of r²SCAN near 300 K on 44 crystals that are bonded in three dimensions, it lay typically 13% above single crystals' measured values and 50% above polycrystals', and one in ten was off by a factor of 2."}, "notes": ["The crystal is taken as perfectly ordered, and any mixing of its elements on one kind of site, as in a solid solution, would usually lower the conductivity, and greatly if their masses differ widely.", "The conductivity is a mean over directions, for the perfect lattice as it is at 0 K, whether or not that survives to this temperature.", "The force constants were fitted to the forces in 118 randomly displaced supercells, with Born charges found by perturbation theory with r²SCAN.", "The strongest bonds set the cubic forces' share, which says little of a loosely held atom.", "The carriers' medians are weighted by the heat that each mode carries, and that of the free path needn't be the product of the other two. These medians follow whichever modes still carry the heat, so more scattering can raise them.", "Branches are counted from the lowest at each wavevector.", "The phonons' mesh has 810 wavevectors, and a listed mode's share of the heat is that of all its equivalent wavevectors together. The modes nearest Γ also stand for the longer waves that the mesh misses, so their shares, and those of the lowest frequencies, depend on the mesh.", "Tunnelling between branches is in the conductivity, and is left out of the shares of the heat and of the medians.", "The grains' walls are taken to scatter every phonon. The values by axis within one grain have the bulk crystal's tunnelling.", "An element's sites are numbered in the order in which the structure lists them.", "Wavevectors q are in the reciprocal axes of the conventional cell.", "The remaining notes are on the crystal's structure and ground state.", "The gap in r²SCAN is typically 20 to 30% too narrow, by our tests."], "values": {"conductivity_W_per_m_K": 8.6, "conductivity_by_axis_W_per_m_K": {"a": 7.4, "b": 8.3, "c": 10}, "isotopically_pure_conductivity_W_per_m_K": 8.6, "conductivity_in_100_nm_grains_W_per_m_K": 5.5, "conductivity_by_axis_within_one_100_nm_grain_W_per_m_K": {"a": 4.7, "b": 4.7, "c": 6.9}, "frequency_below_which_heat_is_carried_in_100_nm_grains_cm-1": {"50%": 111, "90%": 477}, "percent_of_heat_by_the_lowest_three_branches_in_100_nm_grains": 57, "lattice_thermal_diffusivity_mm2_per_s": 2.9, "isochoric_heat_capacity_MJ_per_m3_K": 2.98, "heat_carriers": {"median_free_path_nm": 53, "median_speed_km_per_s": 3.9, "median_lifetime_ps": 12, "percent_of_heat_capacity_that_carries_half_the_heat": 0.48}, "frequency_below_which_heat_is_carried_cm-1": {"50%": 78, "90%": 388}, "percent_of_heat_by_frequency_cm-1": {"0 to 100": 65, "100 to 200": 11, "200 to 300": 7, "300 to 400": 8, "400 to 500": 4, "500 to 600": 3, "over 600": 3}, "percent_of_heat_by_branch": {"1": 25, "2": 25, "3": 24, "4": 1, "5": 1, "6": 1, "7 to 36": 24}, "modes_that_carry_the_most_heat": [{"branch": 3, "at": "q = (0, 1/9, 0)", "equivalent_wavevectors": 2, "frequency_cm-1": 52, "speed_km_per_s": 7.7, "lifetime_ps": 55, "percent_of_heat": 4.7}, {"branch": 2, "at": "q = (0, 1/9, 0)", "equivalent_wavevectors": 2, "frequency_cm-1": 33, "speed_km_per_s": 5.0, "lifetime_ps": 100, "percent_of_heat": 3.6}, {"branch": 2, "at": "q = (0, 0, 1/9)", "equivalent_wavevectors": 2, "frequency_cm-1": 36, "speed_km_per_s": 4.8, "lifetime_ps": 82, "percent_of_heat": 3.2}, {"branch": 3, "at": "q = (1/5, 1/9, 1/9)", "equivalent_wavevectors": 8, "frequency_cm-1": 93, "speed_km_per_s": 6.9, "lifetime_ps": 12, "percent_of_heat": 2.7}, {"branch": 2, "at": "q = (1/5, 0, 0)", "equivalent_wavevectors": 2, "frequency_cm-1": 30, "speed_km_per_s": 4.4, "lifetime_ps": 88, "percent_of_heat": 2.5}, {"branch": 3, "at": "q = (1/5, 0, 1/9)", "equivalent_wavevectors": 4, "frequency_cm-1": 78, "speed_km_per_s": 7.4, "lifetime_ps": 17, "percent_of_heat": 2.5}, {"branch": 3, "at": "q = (1/5, 0, 0)", "equivalent_wavevectors": 2, "frequency_cm-1": 54, "speed_km_per_s": 7.9, "lifetime_ps": 26, "percent_of_heat": 2.4}, {"branch": 2, "at": "q = (1/5, 1/9, 0)", "equivalent_wavevectors": 4, "frequency_cm-1": 44, "speed_km_per_s": 4.5, "lifetime_ps": 43, "percent_of_heat": 2.3}], "heat_capacity_weighted_anharmonic_linewidth_percent_of_frequency": 1.7, "cubic_forces_at_classical_thermal_displacements_percent_of_harmonic": 19, "four_phonon_percent_of_heat_carrying_phonons_scattering": 9, "tunnelling_percent_of_conductivity": 5}, "structure": {"cell": {"a": 10.126, "b": 5.737, "c": 5.126}, "sites": [["Y", "4a", 0, 0.1934, 0], ["Al", "8b", 0.1756, 0.3348, 0.4737], ["N", "4a", 0, 0.2114, 0.5281], ["N", "8b", 0.1942, 0.3622, 0.1092]], "relaxed_in": "r²SCAN", "starting_structure": "a calculated one from the Materials Project"}, "ground_state": {"method": "r²SCAN", "program": "dft", "energy_above_hull_meV_per_atom": 99, "magnetic_order": "none"}, "notes_on_the_results": {"notes": ["The conductivity would be 10% higher without four-phonon scattering, and unchanged in the relaxation-time approximation.", "Our own correction for the longest sound waves, which phono3py's mesh samples poorly, gives 15% of the conductivity.", "Tunnelling isn't calculated again for the mean values without four-phonon scattering, with one isotope of each element and in grains, but is held at 0.46 W/(m K).", "By the fitted force constants, the lowest optical mode at Γ is 150 cm⁻¹, moving the atoms mostly along a, with 84% of its kinetic energy on Y and 10% on N; and the lowest mode of the waves that double the cell, at the zone-boundary point q = (1, 0, 0), is 66 cm⁻¹, with 51% of its kinetic energy on Y, 25% on N (21% on N2) and 24% on Al.", "A separate calculation of its harmonic spectrum, by frozen waves, found no imaginary mode at its own wavevectors."]}, "run_times": {"this_property": ["Drawing of randomly displaced supercells: 1 s on 4 vCPUs (Intel Xeon).", "r²SCAN single point, 54 runs: from 12 s (36 atoms, 12 k-points) to 25 s (48 atoms, 9 k-points) on 4 vCPUs (AMD EPYC), summing to 15 min.", "r²SCAN single point, 68 runs: from 6 s (36 atoms, 18 k-points) to 14 s (60 atoms, 6 k-points) on 16 vCPUs (AMD EPYC), summing to 11 min.", "r²SCAN DFPT permittivity and Born charges with their ground state (12 atoms, 96 k-points, further k-points of its own for the field's response): 8 s on 16 vCPUs (AMD EPYC).", "phono3py and FourPhonon, phonon Boltzmann transport with three-phonon scattering and randomly sampled four-phonon processes, after a fit of force constants to given forces (12 atoms, 810 three-phonon q-points): 4.1 min on 16 vCPUs (AMD EPYC).", "Together these used 4.9 vCPU-hours."]}}